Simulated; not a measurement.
{"formula": "ZnO", "space_group": "P6_3mc", "property": "a calculation that gave no result", "of": {"calculation": "the study of a defect in HSE06", "settings": {"put": "Er", "on": "Zn", "light": true}}, "method": {"name": "the study of a defect in HSE06, for the crystal as relaxed in r²SCAN", "program": "VASP 6.6.1"}, "notes": ["The remaining notes are on the crystal's structure and ground state.", "The gap of an oxide of Zn, Cd, In or tetravalent Sn in r²SCAN is often half the real one."], "structure": {"cell": {"a": 3.235, "c": 5.212}, "sites": [["Zn", "2b", "1/3", "2/3", 0], ["O", "2b", "1/3", "2/3", 0.3795]], "relaxed_in": "r²SCAN", "starting_structure": "a measured one from the Crystallography Open Database"}, "ground_state": {"method": "r²SCAN", "program": "our DFT code", "energy_above_hull_meV_per_atom": 0, "magnetic_order": "none"}, "notes_on_the_results": {"notes": ["Not enough of the hybrid's runs finished soundly to give an energy."]}, "run_times": {"this_calculation": ["Our DFT code, r²SCAN single point (4 atoms, 245 k-points): 4 s on 4 vCPUs (Intel Xeon Platinum 8488C).", "Our DFT code, HSE06 single point with band energies (4 atoms, 405 k-points, bands at 1 k-point): 16 s on 16 vCPUs (AMD EPYC).", "Our DFT code, r²SCAN single point with band energies (4 atoms, 486 k-points, bands at 4 k-points): 6 s on 4 vCPUs (Intel Xeon Platinum 8488C).", "Our DFT code, r²SCAN DFPT Γ-point phonons, permittivity and Born charges with their ground state (4 atoms, 600 k-points, further k-points of its own for the field's response): 44 s on 4 vCPUs (Intel Xeon).", "pydefect, finite-size charge corrections, 10 runs: 2 to 4 s each on 4 vCPUs (AMD EPYC), summing to 30 s."]}}